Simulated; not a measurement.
{"material": "amorphous SiO₂/largely crystalline HfO₂ with an oxide layer of 50% Ca and 50% Nb, at 3.6×10¹⁴ cations/cm²", "family": "thinner and thicker dipole layers between amorphous silica and largely crystalline hafnia", "design": {"dopant": "Ca", "codopant": "Nb", "share": 50, "cations": 4}, "added_cations_1e14_per_cm2": {"Ca": 1.81, "Nb": 1.81}, "method": "Learned potentials made this structure. NEP89 quenched the two films, and PET-MAD relaxed them, and then, with every mass set to 25 u, melted the middle of the stack at 5000 K, held it at 3200 K for 4.5 ps, cooled it to 1400 K in 9 ps and then to 100 K, and relaxed it. r²SCAN at 500 eV (PAW, Γ point, dipole correction) then relaxed it for up to 12 steps, towards 0.12 eV/Å. Atoms tagged 0 stayed where the potentials put them, and those tagged 2 moved as one body. The undoped stacks' and crystalline oxides' values were calculated beforehand in the DFT code, with the same PAW files. A threshold shift is the vacuum step of a blank, which is the same stack with a layer of HfO₂, less this stack's. The blank's layer has as many cations as this one. What HSE06 adds to the blank is taken from a blank with eight. No cell was tested for whether bonds still join the silica to the hafnia.", "check_against_measurements": "At this dose the method failed its check. With La, Al and Y, mean shifts from the blank were 0.165 V off, where predicting no shift gives 0.166, though the three came out in the measured order. From the stack with no layer, which wasn't the check's zero, they were 0.05 V off. The measured values were interpolated or scaled from other doses, and the other elements and quantities are unchecked at this one. No measured shift was compared for Ca. No measured shift was compared for Nb.", "limits": "There is no silicon channel, gate metal or fixed charge, and the layer was put at the interface by hand. The potentials have no explicit long-range electrostatics. PET-MAD's energies favour large dipoles more than r²SCAN's do, so it probably exaggerates differences between layers. The slab's free faces can set its gap. The melt's height is fixed by an assumed volume for each oxide, which the added thickness mostly repeats.", "note": "This is one small glass. Its step scatters from glass to glass by 0.6 to 1.2 V, depending on the layer, so only the mean of many is a prediction. A state's shares are as the DFT code divides it among the atoms, and another division would give other shares.", "zero_of_the_shifts": "The blank only adds HfO₂ to HfO₂, which should shift nothing, yet its vacuum step lies 0.21 ± 0.05 V from that of the stack with no layer, for an unknown cause. So the zero of these shifts is unsure by about that much, and those from the blank were mostly more negative than the measured ones.", "threshold_shift_of_all_cells_V": {"mean": -0.224, "standard_error": 0.067, "cells": 128, "mean_from_the_stack_with_no_layer": -0.011}, "r2SCAN": {"vacuum_step_hafnia_less_silica_eV": -0.715, "slab_gap_eV": 3.616, "highest_filled_state_shares": {"O": 0.96, "Si": 0.0, "Hf": 0.04, "Ca": 0.0, "Nb": 0.0}, "lowest_empty_state_shares": {"O": 0.32, "Si": 0.02, "Hf": 0.02, "Ca": 0.01, "Nb": 0.63}, "threshold_shift_V": -0.536, "largest_force_left_eV_per_angstrom": 0.06, "dopants": {"Ca": {"effective_coordination_number": 4.96, "oxygen_bond_angstrom": 2.392, "share_of_its_oxygens_on_Si": 0.36, "share_of_its_oxygens_on_Hf": 0.82}, "Nb": {"effective_coordination_number": 4.97, "oxygen_bond_angstrom": 1.94, "share_of_its_oxygens_on_Si": 0.55, "share_of_its_oxygens_on_Hf": 0.55}}, "Si_O_Si_bridges": 43, "oxygens_on_one_Si": 10, "O_O_bonds": 0}, "structure_from_the_learned_potentials": {"cell_angstrom": [10.5, 10.5, 28.0], "elements": "O O Si O O O O O O Si Si Si Si O O Si O Si O O O Si Si O O Si O O Si O O O O Si O Si Si O O Si O O O O O O O O Si O O O Si O O O O Si Si Si Si O Si Si O O O O O Si O O Hf O O Hf O Hf Hf O O O Hf Hf O O Hf O Hf O Hf O O O Hf O Hf O O O O O Hf O O O O O O O O O O O O O O O O Hf O O Hf Hf O O O Hf O O Hf Hf O O O Hf O O Hf Hf O Hf Hf Hf Ca Ca O O O O Nb O O O Nb", "tags": "11001001010010001110111011101010100111100110100101100101011000010011101021212121212121112222221211111221222211121111211111121122221122221221212211111111111", "positions_angstrom": [[9.739, 2.532, 12.56], [4.354, 9.024, 9.871], [0.344, 5.976, 6.28], [9.718, 9.804, 5.469], [3.225, 3.854, 9.83], [4.152, 6.838, 7.967], [7.251, 0.693, 5.353], [1.652, 4.845, 11.913], [0.529, 8.757, 7.587], [7.092, 10.277, 11.45], [0.458, 9.596, 8.959], [3.5, 6.407, 6.54], [2.335, 3.58, 11.168], [6.832, 5.11, 6.83], [0.654, 3.058, 8.012], [5.507, 4.121, 6.698], [6.961, 10.266, 9.839], [9.822, 9.162, 11.552], [7.896, 5.528, 9.249], [6.113, 8.684, 7.972], [1.27, 2.479, 10.593], [4.408, 2.788, 9.406], [8.238, 5.426, 10.829], [4.323, 5.068, 6.083], [9.845, 5.348, 13.926], [3.301, 10.294, 10.076], [1.558, 1.548, 13.422], [5.189, 3.599, 8.206], [0.384, 2.093, 9.29], [5.562, 2.706, 5.826], [9.764, 5.746, 11.163], [8.28, 10.356, 7.556], [7.656, 1.283, 11.741], [6.818, 10.139, 8.239], [4.544, 0.043, 5.436], [0.015, 1.16, 13.1], [2.738, 0.409, 13.147], [5.808, 9.869, 12.29], [9.812, 9.029, 9.928], [5.759, 1.071, 5.99], [3.595, 9.379, 7.587], [5.2, 7.436, 13.109], [5.443, 2.775, 10.676], [9.48, 6.137, 7.21], [3.198, 0.262, 11.615], [8.721, 3.647, 7.56], [3.735, 7.748, 5.578], [1.889, 9.524, 9.763], [0.486, 8.895, 5.953], [9.356, 2.19, 9.866], [5.064, 4.976, 12.231], [1.92, 6.02, 6.758], [4.563, 8.34, 8.391], [7.948, 3.886, 11.413], [1.916, 9.595, 5.508], [7.232, 6.334, 11.719], [0.292, 7.362, 5.384], [6.055, 6.116, 12.829], [5.011, 3.352, 12.139], [8.717, 0.44, 6.085], [3.476, 9.358, 5.959], [0.119, 4.393, 5.801], [10.071, 3.192, 6.795], [8.673, 2.433, 11.293], [9.642, 1.796, 6.083], [0.574, 0.648, 8.583], [3.753, 1.245, 9.315], [9.612, 0.658, 14.314], [3.408, 3.009, 12.276], [8.234, 5.179, 7.697], [8.27, 9.263, 12.018], [5.866, 0.78, 7.586], [6.61, 5.83, 21.12], [10.029, 8.294, 15.173], [4.861, 6.944, 20.83], [8.464, 9.7, 15.099], [6.608, 4.457, 22.593], [4.964, 9.918, 18.487], [1.362, 3.166, 22.221], [8.308, 10.444, 16.82], [3.112, 4.458, 22.591], [3.04, 0.393, 18.9], [8.361, 8.417, 22.216], [1.536, 9.423, 18.445], [1.363, 9.672, 20.634], [1.205, 7.89, 17.169], [6.508, 5.259, 16.25], [6.679, 0.292, 19.065], [3.109, 5.83, 21.118], [3.11, 9.707, 22.592], [10.111, 0.584, 21.116], [10.11, 4.46, 22.593], [3.111, 2.017, 22.647], [6.611, 7.266, 22.645], [4.663, 6.729, 18.372], [1.362, 4.421, 20.637], [10.07, 6.81, 16.543], [10.088, 5.82, 18.984], [3.633, 2.751, 15.545], [2.397, 2.96, 18.016], [1.928, 9.587, 13.604], [8.359, 4.422, 20.638], [8.361, 3.166, 22.22], [8.849, 7.789, 17.7], [10.111, 2.018, 22.645], [3.11, 7.266, 22.643], [4.861, 1.695, 20.83], [10.111, 7.269, 22.644], [4.624, 5.935, 16.536], [3.494, 8.394, 18.462], [4.074, 0.52, 14.069], [8.359, 9.671, 20.632], [6.913, 8.31, 14.914], [10.187, 10.196, 18.895], [5.881, 2.779, 13.36], [10.022, 3.297, 18.412], [8.36, 6.946, 20.829], [3.03, 5.702, 19.006], [3.954, 8.622, 15.241], [5.42, 1.826, 15.11], [6.096, 8.293, 18.25], [6.547, 5.471, 18.48], [1.93, 8.527, 15.214], [6.61, 0.581, 21.12], [4.822, 0.748, 16.906], [6.579, 3.338, 15.955], [10.11, 9.71, 22.586], [1.362, 8.417, 22.217], [4.86, 9.668, 20.636], [1.362, 1.698, 20.83], [8.285, 9.476, 18.503], [8.633, 4.586, 18.536], [4.862, 4.419, 20.635], [6.611, 2.016, 22.646], [6.611, 9.708, 22.592], [4.861, 8.414, 22.219], [1.805, 10.333, 16.582], [8.36, 1.697, 20.829], [3.11, 0.581, 21.121], [1.281, 4.449, 18.483], [1.36, 6.946, 20.828], [2.942, 1.468, 16.954], [10.11, 5.832, 21.121], [4.862, 3.165, 22.218], [8.177, 3.733, 14.014], [2.817, 4.922, 15.381], [10.486, 0.116, 11.852], [1.018, 5.267, 16.682], [8.538, 5.274, 16.581], [6.616, 0.239, 14.669], [5.425, 9.1, 14.1], [6.7, 5.527, 14.229], [1.73, 6.713, 14.219], [0.064, 7.963, 12.302], [0.445, 6.126, 12.749]]}, "structure_after_r2SCAN": {"cell_angstrom": [10.5, 10.5, 28.0], "elements": "O O Si O O O O O O Si Si Si Si O O Si O Si O O O Si Si O O Si O O Si O O O O Si O Si Si O O Si O O O O O O O O Si O O O Si O O O O Si Si Si Si O Si Si O O O O O Si O O Hf O O Hf O Hf Hf O O O Hf Hf O O Hf O Hf O Hf O O O Hf O Hf O O O O O Hf O O O O O O O O O O O O O O O O Hf O O Hf Hf O O O Hf O O Hf Hf O O O Hf O O Hf Hf O Hf Hf Hf Ca Ca O O O O Nb O O O Nb", "tags": "11001001010010001110111011101010100111100110100101100101011000010011101021212121212121112222221211111221222211121111211111121122221122221221212211111111111", "positions_angstrom": [[9.75, 2.503, 12.542], [4.34, 9.018, 9.859], [0.344, 5.976, 6.28], [9.718, 9.804, 5.469], [3.231, 3.822, 9.799], [4.152, 6.838, 7.967], [7.251, 0.693, 5.353], [1.642, 4.825, 11.857], [0.529, 8.757, 7.587], [7.098, 10.234, 11.44], [0.458, 9.596, 8.959], [3.5, 6.407, 6.54], [2.341, 3.562, 11.134], [6.832, 5.11, 6.83], [0.654, 3.058, 8.012], [5.507, 4.121, 6.698], [6.992, 10.249, 9.828], [9.826, 9.146, 11.49], [7.884, 5.518, 9.237], [6.113, 8.684, 7.972], [1.274, 2.457, 10.583], [4.39, 2.74, 9.36], [8.215, 5.362, 10.812], [4.323, 5.068, 6.083], [9.821, 5.439, 13.956], [3.285, 10.289, 10.023], [1.565, 1.45, 13.409], [5.189, 3.599, 8.206], [0.376, 2.088, 9.288], [5.562, 2.706, 5.826], [9.755, 5.619, 11.137], [8.28, 10.356, 7.556], [7.659, 1.236, 11.746], [6.818, 10.139, 8.239], [4.544, 0.043, 5.436], [0.014, 1.111, 13.062], [2.732, 0.309, 13.069], [5.788, 9.763, 12.194], [9.766, 9.038, 9.872], [5.759, 1.071, 5.99], [3.595, 9.379, 7.587], [5.156, 7.301, 13.005], [5.406, 2.632, 10.634], [9.48, 6.137, 7.21], [3.202, 0.315, 11.536], [8.721, 3.647, 7.56], [3.735, 7.748, 5.578], [1.876, 9.491, 9.762], [0.486, 8.895, 5.953], [9.351, 2.177, 9.864], [5.133, 4.873, 12.091], [1.92, 6.02, 6.758], [4.563, 8.34, 8.391], [7.901, 3.834, 11.381], [1.916, 9.595, 5.508], [7.259, 6.327, 11.682], [0.292, 7.362, 5.384], [6.073, 6.014, 12.757], [5.015, 3.258, 12.09], [8.717, 0.44, 6.085], [3.476, 9.358, 5.959], [0.119, 4.393, 5.801], [10.071, 3.192, 6.795], [8.656, 2.4, 11.293], [9.642, 1.796, 6.083], [0.574, 0.648, 8.583], [3.703, 1.219, 9.212], [9.61, 0.587, 14.259], [3.391, 3.018, 12.27], [8.234, 5.179, 7.697], [8.295, 9.235, 12.037], [5.866, 0.78, 7.586], [6.546, 5.311, 20.858], [10.06, 8.14, 14.886], [4.797, 6.424, 20.567], [8.487, 9.513, 14.898], [6.545, 3.938, 22.33], [4.904, 9.5, 18.218], [1.299, 2.647, 21.958], [8.32, 10.122, 16.664], [3.048, 3.938, 22.329], [2.988, -0.056, 18.662], [8.298, 7.898, 21.954], [1.467, 9.008, 18.204], [1.3, 9.153, 20.372], [1.149, 7.528, 16.868], [6.477, 5.077, 16.145], [6.625, -0.2, 18.81], [3.046, 5.311, 20.856], [3.047, 9.188, 22.33], [10.047, 0.064, 20.854], [10.047, 3.941, 22.331], [3.048, 1.497, 22.385], [6.548, 6.747, 22.383], [4.554, 6.342, 18.19], [1.299, 3.902, 20.374], [10.065, 6.44, 16.076], [10.024, 5.337, 18.75], [3.613, 2.517, 15.483], [2.329, 2.513, 17.964], [1.948, 9.45, 13.42], [8.296, 3.902, 20.375], [8.298, 2.647, 21.958], [8.79, 7.366, 17.269], [10.047, 1.499, 22.382], [3.046, 6.747, 22.381], [4.797, 1.176, 20.568], [10.047, 6.75, 22.382], [4.554, 5.616, 16.331], [3.397, 7.973, 18.25], [4.063, 0.368, 13.988], [8.296, 9.152, 20.37], [6.928, 8.143, 14.734], [10.116, 9.717, 18.674], [5.833, 2.658, 13.32], [9.986, 2.864, 18.019], [8.297, 6.427, 20.567], [2.945, 5.258, 18.746], [3.953, 8.478, 15.139], [5.421, 1.649, 15.042], [6.01, 7.867, 17.909], [6.51, 5.122, 18.297], [1.923, 8.373, 15.039], [6.547, 0.062, 20.858], [4.797, 0.464, 16.752], [6.558, 3.148, 15.892], [10.046, 9.19, 22.324], [1.298, 7.898, 21.954], [4.797, 9.149, 20.373], [1.299, 1.179, 20.567], [8.23, 8.99, 18.229], [8.592, 4.108, 18.258], [4.798, 3.9, 20.372], [6.548, 1.497, 22.384], [6.548, 9.188, 22.329], [4.798, 7.895, 21.956], [1.732, 10.028, 16.385], [8.297, 1.178, 20.566], [3.047, 0.062, 20.858], [1.219, 4.061, 18.197], [1.297, 6.427, 20.566], [2.904, 1.145, 16.795], [10.046, 5.313, 20.858], [4.798, 2.646, 21.956], [8.317, 3.646, 14.151], [2.832, 4.644, 15.073], [10.492, 0.097, 11.789], [1.004, 4.874, 16.374], [8.55, 4.873, 16.312], [6.621, 0.081, 14.547], [5.424, 8.96, 13.994], [6.711, 5.38, 14.131], [1.76, 6.551, 14.061], [0.122, 7.911, 12.119], [0.432, 6.108, 12.658]]}, "run_times": ["melt and quench of 2 cells with the learned potential PET-MAD, 64 runs (155 atoms): 2,238 to 5,243 s each on 4 vCPUs (AMD EPYC, Intel Xeon).", "r²SCAN relaxation, 128 runs (155 atoms): 98 to 640 s each on 16 vCPUs (AMD EPYC, Intel Xeon).", "HSE06 single point, 4 runs (155 atoms): 400 to 647 s each on 16 vCPUs (AMD EPYC)."]}